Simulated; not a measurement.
{"formula": "La2ScP3", "space_group": "P-3m1", "property": "relaxed structure and formation energy", "method": {"name": "r²SCAN", "program": "dft", "known_error": "On compounds other than oxides and halides in our tests, it missed measured formation enthalpies by 0.06 eV per atom and volumes by 1.6% on average. Its competing phases and elements may have used any of our builds. Put on one zero, their energies agreed within 0.13 meV per atom in nine of ten, but about one magnetic run in fifty ended in another state."}, "notes": ["A learned potential took the relaxation's first steps, and DFT finished it. No distortion of lower symmetry was looked for, except any that an order of spins or orbitals brings, so the crystal may be unstable against one.", "The hull is built from a list of measured and predicted phases of these elements, in the same method. Most of those were relaxed by a learned potential and then loosely by DFT, which in a few left the potential's cell as it was.", "In our tests the cohesive energies of 22 transition metals missed by 0.4 eV per atom on average, and a compound carries its elements' errors in proportion.", "The states at the Fermi level are averaged over about 0.1 eV.", "A label such as P1 counts that element's sites, in the structure's order.", "Our list of phases has no other structure of this formula, so none was compared."], "values": {"formation_energy_eV_per_atom": -1.716, "energy_above_hull_meV_per_atom": 64, "cohesive_energy_eV_per_atom": 5.39, "band_gap_eV": 0.0, "states_at_fermi_level_per_eV_per_atom": 0.06, "unenhanced_sommerfeld_coefficient_mJ_per_K2_per_mol_of_atoms": 0.15, "density_g_per_cm3": 4.65, "volume_Å3_per_atom": 24.72, "magnetic_order": "none", "dimensions_of_bonding": 3, "is_polar": false, "nearest_neighbours_Å": {"Sc–P": 2.78, "La–P": 2.98}, "neighbours": {"La": "6 P (3 at 2.98 and 3 at 2.99 Å) [LaP₆ octahedron]", "Sc": "6 P at 2.78 Å [ScP₆ octahedron, angles 84 to 96°]", "P1": "6 La at 2.99 Å", "P2": "3 Sc at 2.78 Å and 3 La at 2.98 Å"}, "lowest_mixture_of_other_formulas": [{"formula": "LaP", "space_group": "Fm-3m", "share_of_atoms": 0.667, "formation_energy_eV_per_atom": -1.823, "structure_is_from": "the Materials Project"}, {"formula": "ScP", "space_group": "Fm-3m", "share_of_atoms": 0.333, "formation_energy_eV_per_atom": -1.693, "structure_is_from": "the Materials Project"}], "energy_above_that_mixture_meV_per_atom": 64}, "structure": {"cell": {"a": 4.125, "c": 10.064}, "sites": [["La", "2d", "1/3", "2/3", 0.3202], ["Sc", "1a", 0, 0, 0], ["P", "1b", 0, 0, 0.5], ["P", "2d", "1/3", "2/3", 0.8583]], "relaxed_in": "r²SCAN", "before_relaxation": {"source": "a calculated one from the Open Quantum Materials Database", "space_group": "P-3m1", "cell": {"a": 4.113, "c": 10.008}, "sites": [["La", "2d", "1/3", "2/3", 0.3197], ["Sc", "1a", 0, 0, 0], ["P", "1b", 0, 0, 0.5], ["P", "2d", "1/3", "2/3", 0.8589]]}}, "notes_on_the_results": {"notes": ["Through its 6 P, La shares edges with 9 La and 3 Sc, and corners with 3 La (La–P–La 180°) and 3 Sc. Through its 6 P, Sc shares edges with 6 La and 6 Sc, and corners with 6 La.", "The formation energy is relative to double hcp La, hcp Sc (ferromagnetic in r²SCAN, unlike the real metal; the moments lower that metal by about 40 meV per Sc atom) and black P (measured enthalpies usually start from red P or else from white P, which lies higher).", "No lower state came from starting with parallel spins.", "It has no gap, as the valence and conduction bands overlap, by at least 0.30 eV."]}, "run_times": {"relaxation_and_ground_state": ["The learned potential PET-MAD, first guess at the structure, which DFT may not use (6 atoms): 11 s on 4 vCPUs (AMD EPYC).", "r²SCAN single point, 5 runs (6 atoms): from 6 s (243 k-points, light settings) to 13 s (576 k-points) on 4 vCPUs (AMD EPYC), summing to 45 s.", "r²SCAN relaxation (6 atoms, 243 k-points, 5 steps): 12 s on 4 vCPUs (AMD EPYC).", "r²SCAN single point with band energies, 2 runs (6 atoms, 400 k-points): 9 s (bands at 9 k-points) and 16 s (bands at 192 k-points) on 4 vCPUs.", "r²SCAN single point with band energies (6 atoms, 400 k-points, bands at 552 k-points): 6 s on 16 vCPUs (AMD EPYC).", "Together these used 7.8 vCPU-minutes."]}}